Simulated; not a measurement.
{"formula": "ZnIrSbO6", "space_group": "P4_2nm", "property": "magnetic ordering temperature, exchange couplings and magnons", "method": {"name": "r²SCAN linear response, with a classical Monte Carlo", "program": "The DFT code and UppASD 6.0.2", "known_error": "On insulators it came within a fifth of the measured ordering temperature for 10 of 16 in our first test, but within a quarter for only 3 of 11 in a second, where it gave 0.5 to 5 times the measured one."}, "notes": ["The spins are turned slightly, with all the electrons free to relax, and the energy is mapped on E = −Σ J e·e over pairs of unit vectors, so a positive J favours parallel spins.", "The magnons are from linear spin-wave theory without anisotropy.", "The response is on a k-mesh of 75 points, with 372 empty bands and a smearing of 0.05 eV.", "Moments on 4d and 5d elements, here Ir, often shrink when they're turned far, which this model leaves out. Of the insulators on which we first tested this response against measurement, only one had such spins.", "The Curie–Weiss temperature is much rougher than an ordering temperature, and can have the wrong sign where couplings compete.", "A coupling's neighbours are the number of such pairs that an atom of its first site has, on average.", "With the same couplings, quantum spins S would have mean-field and Curie–Weiss temperatures (S + 1)/S times as large as these classical ones.", "An element's sites are numbered as they come in the structure.", "The values leave out spin–orbit coupling.", "The remaining notes are on the crystal's structure and ground state.", "The magnetic orders were compared without spin–orbit coupling, which is strong on Ir, and can change which is lowest.", "r²SCAN can choose the wrong magnetic order, or give one to a crystal that really has none."], "caution": "Some of these results are doubtful; see the notes after them.", "structure": {"cell": {"a": 4.602, "c": 9.385}, "sites": [["Zn", "2a", 0, 0, 0], ["Ir", "2a", 0, 0, 0.3345], ["Sb", "2a", 0, 0, 0.6676], ["O", "4c", 0.1888, 0.1888, 0.4966], ["O", "4c", 0.195, 0.195, 0.1711], ["O", "4c", 0.2034, 0.2034, 0.8286]], "relaxed_in": "r²SCAN", "starting_structure": "a calculated one from the Alexandria database"}, "values": {"neel_temperature_K": 33, "mean_field_temperature_K": 61, "curie_weiss_temperature_K": -138, "model_keeps_the_order": true, "magnon_bandwidth_meV": 20, "fastest_magnon_speed_km_per_s": 8.5, "slowest_magnon_speed_km_per_s": 4.3, "mean_spins_with_what_they_induce_μB": {"Ir": 1.88}, "chief_couplings": [{"pair": "Ir–Ir", "distance_Å": 4.6, "neighbours": 4, "spins": "opposed", "J_meV": -4.69}, {"pair": "Ir–Ir", "distance_Å": 5.71, "neighbours": 4, "spins": "opposed", "J_meV": -1.79}, {"pair": "Ir–Ir", "distance_Å": 5.71, "neighbours": 4, "spins": "parallel", "J_meV": -1.25}, {"pair": "Ir–Ir", "distance_Å": 6.51, "neighbours": 2, "spins": "parallel", "J_meV": -1.85}, {"pair": "Ir–Ir", "distance_Å": 6.51, "neighbours": 2, "spins": "parallel", "J_meV": -0.78}]}, "ground_state": {"method": "r²SCAN", "program": "dft", "energy_above_hull_meV_per_atom": 34, "magnetic_order": "antiferromagnetic"}, "notes_on_the_results": {"notes": ["In this calculation it is an insulator. The moment on O3 (0.14 μB) counts as induced, and not as a spin.", "All of one atom's couplings add up to: Ir +15.6 meV. In such a sum each counts as positive where it favours this order. The model fades them out between 7 and 14 Å, and each sum is of the faded ones, though the chief couplings are given whole. In the model, parallel spins lie 26 meV per spin above this order, with the structure held.", "In the model this order is stable against every small turn, so no spiral, canting or other order lies lower.", "Couplings that oppose this order cancel 41% of those that favour it. The Monte Carlo's figure is sensitive to errors in that share.", "In our tests this response put near neighbours' couplings up to about 4 meV too far in favour of the order that it started from. With couplings as weak as these, that can decide whether the order is stable, and raise its temperature and its magnons' energies and speeds.", "The remaining notes are on the crystal's structure and ground state.", "Without a U, the gap in r²SCAN of a compound with moments on an open d shell can be several times too narrow.", "By the formula's charges, its Ir has four 5d electrons, and in an octahedron spin–orbit coupling usually leaves such an ion with no moment (J = 0). So the real crystal may well have no moments on Ir, and no order of them. In our tests K₂OsBr₆ and Ba₂YIrO₆ kept their moments even with the coupling, though both are really non-magnetic (Warzanowski et al., doi:10.1103/PhysRevB.108.125120, 2023; and Hammerath et al., arXiv:1707.06027, 2017)."]}, "run_times": {"this_property": ["r²SCAN single point (36 atoms, 32 k-points, spin-polarised, light settings): 26 s on 4 vCPUs (AMD EPYC).", "r²SCAN single point with exchange couplings (36 atoms, 75 k-points, spin-polarised): 7.4 min on 16 vCPUs (AMD EPYC).", "UppASD, classical Heisenberg Monte Carlo temperature scan with the model's ground state and spin waves (4 spins and 236 couplings per cell, supercells of some thousands of spins): 31 s on 16 vCPUs (Intel Xeon).", "Together these used 2.1 vCPU-hours."]}}